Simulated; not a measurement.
{"formula": "MgV5O12", "space_group": "P1", "property": "band gap", "method": {"name": "HSE06, without phonons or spin–orbit coupling", "program": "dft", "known_error": "In our tests on seven magnetic oxides of Ti or V, HSE06's gap was 0.9 to 2.2 eV wider than the measured one."}, "notes": ["Whether the gap is direct is left open, since the calculated cell is nearly 2 copies of a smaller one, whose bands it folds together.", "HSE06 can hold up moments and open a false gap in a compound that is really a metal, as many with one d electron or a mixed valence are.", "The remaining notes are on the crystal's structure and ground state.", "r²SCAN+U can choose the wrong magnetic order, or give one to a crystal that really has none.", "A U can give moments to a compound with one d electron that really has none, as it does the metal SrVO₃, and VO₂, whose ions really pair."], "caution": "The crystal's structure or ground state is in some doubt; see the notes after the results.", "structure": {"cell": {"a": 4.841, "b": 5.22, "c": 7.583, "alpha": 96.5, "beta": 90.12, "gamma": 90.26}, "sites": [["Mg", "1a", -0.001, 0.0017, -0.0021], ["V", "1a", 0.015, 0.4387, 0.3085], ["V", "1a", 0.4881, 0.518, 0.0043], ["V", "1a", 0.4921, 0.9004, 0.7487], ["V", "1a", 0.5125, 0.9464, 0.2974], ["V", "1a", 0.9737, 0.4008, 0.7531], ["O", "1a", 0.1688, 0.3763, 0.0559], ["O", "1a", 0.1936, 0.0775, 0.7533], ["O", "1a", 0.1913, 0.7023, 0.3615], ["O", "1a", 0.3196, 0.2003, 0.3568], ["O", "1a", 0.3198, 0.5905, 0.7665], ["O", "1a", 0.3652, 0.8663, 0.0738], ["O", "1a", 0.6125, 0.8921, 0.5452], ["O", "1a", 0.6855, 0.5718, 0.214], ["O", "1a", 0.6912, 0.205, 0.8753], ["O", "1a", 0.7866, 0.7033, 0.8727], ["O", "1a", 0.8173, 0.0774, 0.2367], ["O", "1a", 0.877, 0.4009, 0.546]], "relaxed_in": "r²SCAN+U (U = 1 eV on V)", "starting_structure": "a calculated one from the Materials Project"}, "values": {"band_gap_eV": 2.07, "gap_type": null, "least_direct_gap_eV": null, "sizes_of_the_largest_moments_within_atomic_spheres_μB": {"V": 0.79, "O": 0.1}}, "ground_state": {"method": "r²SCAN+U", "program": "dft", "energy_above_hull_meV_per_atom": 58, "band_gap_eV": 0.8, "magnetic_order": "ferromagnetic", "kind_of_order_is_decided_in_this_method": false}, "notes_on_the_results": {"notes": ["The remaining notes are on the crystal's structure and ground state.", "Another structure of this formula, one from the Materials Project in space group C2, lies 18 meV per atom below the crystal.", "The magnetic order is undecided, since the lowest states are too close to rank with confidence.", "The gap depends on the order: in r²SCAN+U and on the same k-points, another state, with opposed spins and no net moment, has a gap that is 0.18 eV wider."]}, "run_times": {"this_property": ["HSE06 single point with band energies (18 atoms, 48 k-points, bands at 7 k-points, spin-polarised): 1.7 min on 16 vCPUs (AMD EPYC)."]}}